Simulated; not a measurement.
{"formula": "InSiTe3", "space_group": "C2/m", "property": "point defect", "of": {"defect": "In vacancy"}, "method": {"name": "HSE06 supercell at one k-point, with the atoms held where r²SCAN+rVV10 left them after a search in PBEsol, and corrected for its size", "program": "VASP 6.6.1, with our DFT code for the band gap and the permittivities, and pydefect 0.10.1 for the correction"}, "notes": ["Charges from +3 to −3 were calculated, in a supercell of 50 atoms whose images lie 11.9 Å apart. There, at one mean-value k-point, away from Γ, VASP relaxed 28 defect structures with PBEsol, and then, with r²SCAN+rVV10, the best at each charge that the defect held. A relaxation stops, often at its first step in the second functional, once it is predicted to gain under 4 meV more in the first or 8 meV in the second, and that gain is counted. One that runs out of steps may have up to 50 meV left. The size correction (after Kumagai and Oba) uses a static permittivity of 8 to 20 by axis.", "The remaining notes are on the crystal's structure and ground state.", "Without spin–orbit coupling, a narrow gap in r²SCAN+rVV10 of a compound of Sb, Te, Hg or Tl can be too wide as well as too narrow.", "With spin–orbit coupling a gap in r²SCAN+rVV10 is usually too narrow, so it needn't be nearer the real one than the gap without."], "caution": "Some of these results are doubtful; see the notes after them.", "values": {"host_band_gap_eV": 1.1, "stable_charges": [2, 1, -2, -3], "further_charges_may_be_stable": true, "transition_levels": [{"charges": "+2/+1", "above_valence_band_eV": 0.17, "below_conduction_band_eV": 0.93}, {"charges": "+1/-2", "above_valence_band_eV": 0.61, "below_conduction_band_eV": 0.48}, {"charges": "-2/-3", "above_valence_band_eV": 0.71, "below_conduction_band_eV": 0.39}]}, "structure": {"cell": {"a": 7.067, "b": 12.245, "c": 7.675, "beta": 107.58}, "sites": [["In", "4g", 0, 0.1669, 0], ["Si", "4i", 0.4477, 0, 0.8418], ["Te", "4i", 0.2461, 0, 0.2591], ["Te", "8j", 0.2449, 0.1696, 0.7413]], "relaxed_in": "r²SCAN+rVV10", "starting_structure": "a calculated one from the Alexandria database"}, "ground_state": {"method": "r²SCAN+rVV10", "program": "our DFT code", "energy_above_hull_meV_per_atom": 0, "magnetic_order": "none"}, "notes_on_the_results": {"notes": ["VASP then ran HSE06 on seven of the defect's structures and on the perfect cell, with the atoms held. Those are the states that were stable in r²SCAN or might become so, and the hybrid hasn't tested any other charge. The valence-band top is the perfect cell's highest level, moved by r²SCAN's step from its k-point to the true top, and the gap of 1.1 eV is HSE06's by our DFT code. These values leave out spin–orbit coupling, which narrows the ground state's gap by 0.14 eV.", "As the Fermi level rises through the gap, the defect's charge goes from +2 to +1, then −2, then −3. (+2/+1) lies 0.17 eV above the valence-band top and 0.93 eV below the conduction-band bottom. (+1/−2) lies 0.61 eV above the valence-band top and 0.48 eV below the conduction-band bottom. It takes more than one electron at once (negative U), and there the charge 0 lies 0.07 eV higher and −1 lies 0.14 eV higher. (−2/−3) lies 0.71 eV above the valence-band top and 0.39 eV below the conduction-band bottom.", "Counting from the valence-band top, the study from r²SCAN+rVV10's energies, in the same gap, has (+2/+1) at 0.18 eV; (+1/−2) at 0.52 eV; (−2/−3) at 0.84 eV.", "At a charge of +1, one Te atom nearby moves 2.7 Å, into the empty site, and then has 4 Te at 2.99 to 3.11 Å. At a charge of +2, with one unpaired electron and 77% of the atoms' spin on two Te, one Te atom nearby moves 2.9 Å, into the empty site, and then has 5 Te at 3.01 to 3.40 Å. At a charge of −2, with one unpaired electron and 59% of the atoms' spin on three Te, its 6 nearest Te (at first 3.01 Å away) move by up to 0.1 Å outwards and 0.1 Å inwards. At a charge of −3, its 6 nearest Te (at first 3.01 Å away) move about 0.05 Å outwards.", "That near the valence-band top, and at so high a charge, (+2/+1) may not lie in the gap at all, given the error of the correction for the cell's size.", "At a charge of +1 and +2 it has in effect become Te on In's site beside a vacancy of Te. No barrier to that change was calculated, so a plain vacancy may persist, with other levels. Only the nearest neighbours are listed, so longer bonds may be left out.", "The study in r²SCAN has these doubts, which the hybrid hasn't tested. Two or more of the vacancy's holes can bond the anions around it in many ways, and the search began from few of those. In our tests on cations' vacancies a wider one lowered some states by over 1 eV, and changed the stable charges of 25 of 38, mostly by adding a positive one low in the gap. So at the charges that hold that many holes the energy may be too high, and a stable charge or a level may be missing or wrong."], "on_the_method": {"known_error": "This sort of defect wasn't checked systematically, but donors' levels deeper than 0.1 eV were 0.3 eV from measured ones on average, and anion vacancies' 0.5 eV."}}, "run_times": {"this_property": ["Our DFT code, r²SCAN single point, 2 runs (10 atoms): 6 s (30 k-points) and 16 s (135 k-points) on 4 vCPUs (AMD EPYC).", "Our DFT code, r²SCAN single point with band energies (10 atoms, 80 k-points, bands at 131 k-points): 10 s on 16 vCPUs (AMD EPYC).", "Our DFT code, r²SCAN single point with band energies, 2 runs (10 atoms, 80 k-points): 12 s (bands at 35 k-points) and 12 s (bands at 30 k-points) on 4 vCPUs (AMD EPYC).", "Our DFT code, HSE06 single point with band energies (10 atoms, 48 k-points, bands at 5 k-points): 2.3 min on 16 vCPUs (AMD EPYC).", "Our DFT code, r²SCAN single point with band energies (10 atoms, 4×4×4 k-mesh, bands at 4 k-points): 12 s on 4 vCPUs (AMD EPYC).", "Our DFT code, r²SCAN DFPT Γ-point phonons, permittivity and Born charges with their ground state (10 atoms, 80 k-points, 7×7×7 k-mesh for the density and further k-points of its own for the field's response): 2.3 min on 16 vCPUs (AMD EPYC).", "pydefect, finite-size charge corrections, 38 runs: 1 to 4 s each on 4 vCPUs (AMD EPYC), summing to 87 s.", "Its runs, timed or not, include those on the perfect crystal, and the semilocal search for the defect's structures."]}}